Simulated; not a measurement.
{"series": "Ni in place of Cu at the interfaces of CuAl2 (θ phase)", "what_changes": "the other material or the faces that meet", "about": "These values are gathered from the members' own records, and the series may have further members that aren't given here. A pair of members is compared in the methods that have both. The methods disagree on it if two put it in opposite orders, each by more than any stated margin, and it's otherwise too close to tell if one is within that margin. Signs are counted likewise. A percentage is null where the mean size is within the margin. Agreement between methods doesn't show that they're right.", "quantities": [{"quantity": "segregation energy, in eV: the guest's lowest form at the interface less its lowest in the bulk, so negative where it's bound", "methods_and_checks": ["r²SCAN relaxations, from a learned potential's search, with the other methods as single points on those structures, scaled to their own lattices. They're at 0 K, with one guest in a small periodic cell. A guest is kept to its named sort of site, in the bulk too, though it may prefer another. In our tests on 6 cases at interfaces, twice the area moved the lowest segregation energy by 0.04 eV on average (8% of the mean size, and at most 0.11 eV), and the change in the work of separation by 0.07 eV on average (8% of the mean size, and at most 0.18 eV). Harder searches on other potentials found a form over 0.05 eV lower, in the bulk or at the interface, in none of 20 random cases, and on the faces in 4 of 20. None of those tests had a compound wire or SiO2. Too few measurements could be compared to pass or fail our segregation energies at interfaces. Against the only one, a loosely measured enthalpy at Al's interface with Al₂O₃, r²SCAN bound the guest too weakly, by 57% of the measured size."], "members": [{"member": "coincidence interface of Al-terminated θ-CuAl2(001) with Ta-terminated WC-type TaN(0001)", "note": "Unlike atoms of the wire have changed places beside the clean interface, so some may lie on the other element's sites. Sites here are named by their atoms in the clean cell. So a guest or vacancy in such an atom's place is really on the other sublattice, and its binding includes that antisite's removal, while the other element in its place restores the crystal's order.", "r²SCAN": -0.22, "PBEsol": -0.18, "RPBE": -0.19}, {"member": "coincidence interface of Al-terminated θ-CuAl2(001) with O-terminated α-quartz SiO2(0001)", "r²SCAN": -0.28, "PBEsol": -0.26, "RPBE": -0.28}], "agreement": {"margin": 0.05, "all methods": {"on_each_member's_sign": {"agree": 2, "disagree": 0}, "on_each_pair's_order": {"agree": 1, "disagree": 0}}, "PBEsol against r²SCAN": {"on_each_member's_sign": {"agree": 2, "disagree": 0}, "on_each_pair's_order": {"agree": 1, "disagree": 0}, "mean_difference": 0.03, "mean_absolute_difference_as_percent_of_the_mean_size": 12.0, "mean_absolute_difference_in_changes_between_members_as_percent_of_their_mean_size": 33.3}, "RPBE against r²SCAN": {"on_each_member's_sign": {"agree": 2, "disagree": 0}, "on_each_pair's_order": {"agree": 1, "disagree": 0}, "mean_difference": 0.015, "mean_absolute_difference_as_percent_of_the_mean_size": 6.0, "mean_absolute_difference_in_changes_between_members_as_percent_of_their_mean_size": 50.0}}}, {"quantity": "change in the ideal work of separation, in eV for each guest, when the interface is parted into two free faces, with the guest on the face of the wire", "methods_and_checks": ["r²SCAN relaxations, from a learned potential's search, with the other methods as single points on those structures, scaled to their own lattices. They're at 0 K, with one guest in a small periodic cell. A guest is kept to its named sort of site, in the bulk too, though it may prefer another. In our tests on 6 cases at interfaces, twice the area moved the lowest segregation energy by 0.04 eV on average (8% of the mean size, and at most 0.11 eV), and the change in the work of separation by 0.07 eV on average (8% of the mean size, and at most 0.18 eV). Harder searches on other potentials found a form over 0.05 eV lower, in the bulk or at the interface, in none of 20 random cases, and on the faces in 4 of 20. None of those tests had a compound wire or SiO2. This sort missed its lab check, of the sign of a guest's effect on adhesion. With the guest in the lowest form that counted on either face, r²SCAN (in some cases r²SCAN+rVV10) had the right sign in 12 of 13 cases where it lowers a measured adhesion, and in 6 of 11 where it raises one (3 of 11 before we found values on oxides' faces unsound, and stopped counting them). With the guest kept on the wire's face those were 9 of 13 and 9 of 11. Most of the measurements are loose, and a bare face can be far more reactive than a real one."], "members": [{"member": "coincidence interface of Al-terminated θ-CuAl2(001) with Ta-terminated WC-type TaN(0001)", "note": "In r²SCAN, on the faces, the cell without the guest is magnetic, which may be an artefact. The clean CuAl2 parts more easily within itself, so this isn't where the joint would break, and its own atoms may also gain by staying on the other face. So its faces are metastable, and the value of a guest that disturbs them is unsure by up to about 1.5 eV. Unlike atoms of the wire have changed places beside the clean interface, so some may lie on the other element's sites. Sites here are named by their atoms in the clean cell. So a guest or vacancy in such an atom's place is really on the other sublattice, and its binding includes that antisite's removal, while the other element in its place restores the crystal's order.", "r²SCAN": 0.14, "PBEsol": 0.14, "RPBE": 0.15}, {"member": "coincidence interface of Al-terminated θ-CuAl2(001) with O-terminated α-quartz SiO2(0001)", "note": "In r²SCAN, PBEsol and RPBE, on the faces, the cell without the guest is magnetic, and the guest can change its moments. The clean CuAl2 parts more easily within itself, so this isn't where the joint would break, and its own atoms may also gain by staying on the other face. So its faces are metastable, and the value of a guest that disturbs them is unsure by up to about 2.6 eV. The bare oxygen-rich face is far more reactive than a real one, and the lowest way of pairing its oxygens wasn't searched for.", "r²SCAN": 0.16, "PBEsol": 0.15, "RPBE": 0.14}], "agreement": {"margin": 0.05, "all methods": {"on_each_member's_sign": {"agree": 2, "disagree": 0}, "on_each_pair's_order": {"agree": 0, "disagree": 0, "too_close_to_tell": 1}}, "PBEsol against r²SCAN": {"on_each_member's_sign": {"agree": 2, "disagree": 0}, "on_each_pair's_order": {"agree": 0, "disagree": 0, "too_close_to_tell": 1}, "mean_difference": -0.005, "mean_absolute_difference_as_percent_of_the_mean_size": 3.3, "mean_absolute_difference_in_changes_between_members_as_percent_of_their_mean_size": null}, "RPBE against r²SCAN": {"on_each_member's_sign": {"agree": 2, "disagree": 0}, "on_each_pair's_order": {"agree": 0, "disagree": 0, "too_close_to_tell": 1}, "mean_difference": -0.005, "mean_absolute_difference_as_percent_of_the_mean_size": 10.0, "mean_absolute_difference_in_changes_between_members_as_percent_of_their_mean_size": null}}}]}